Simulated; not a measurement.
{"formula": "C14H14Br2NbO4", "space_group": "C2/c", "property": "relaxed structure and formation energy", "method": {"name": "r²SCAN+rVV10", "program": "dft", "known_error": "On molecular and organic crystals with hydrogen in our tests, none with a Hubbard U, it put 14 formation energies 0.1 eV per atom below their measured enthalpies, and made volumes 5% too small, on average. Its competing phases and elements may have used any of our builds. Put on one zero, their energies agreed within 0.13 meV per atom in nine of ten, but about one magnetic run in fifty ended in another state."}, "notes": ["A learned potential took the relaxation's first steps, and DFT finished it. No distortion of lower symmetry was looked for, except any that an order of spins or orbitals brings, so the crystal may be unstable against one.", "The hull is built from a list of measured and predicted phases of these elements, in the same method. Most of those were relaxed by a learned potential and then loosely by DFT, which in a few left the potential's cell as it was.", "In our tests the cohesive energies of 22 transition metals missed by 0.4 eV per atom on average, and a compound carries its elements' errors in proportion.", "The formation energy leaves out zero-point energy, which matters with so much hydrogen.", "The cohesive energy is relative to free atoms, and not to free molecules.", "An organic compound can lie far above the hull and still keep, since its bonds change only over high barriers.", "The groups are judged by their atoms' distances, and leave out bonds to metals.", "A label such as H1 counts that element's sites, in the structure's order.", "Our list of phases has no other structure of this formula, so none was compared.", "Without a U, the gap in r²SCAN+rVV10 of a compound with moments on an open d shell can be several times too narrow.", "r²SCAN+rVV10 can choose the wrong magnetic order, or give one to a crystal that really has none."], "values": {"formation_energy_eV_per_atom": -0.334, "energy_above_hull_meV_per_atom": 233, "cohesive_energy_eV_per_atom": 4.96, "band_gap_eV": 1.22, "gap_is_direct": false, "least_direct_gap_eV": 1.26, "density_g_per_cm3": 2.26, "volume_Å3_per_atom": 10.5, "magnetic_order": "antiferromagnetic", "kind_of_order_is_decided_in_this_method": true, "net_moment_μB_per_formula_unit": 0.0, "covalent_groups_of_non_metals_per_formula_unit": {"C7H7O2": 2}, "dimensions_of_bonding": 0, "is_polar": false, "nearest_neighbours_Å": {"H–C": 1.08, "C–O": 1.21, "C–C": 1.41, "Nb–C": 2.37, "Nb–Br": 2.62}, "neighbours": {"Nb": "10 C at 2.37 to 2.47 Å and 2 Br at 2.62 Å [2 more C at 3.30 Å]", "H1, H2, H3, H4, H5, H6 and H7": "1 C at 1.08 to 1.09 Å", "C1, C2, C3 and C5": "1 H at 1.08 Å, 2 C at 1.41 to 1.43 Å (C–C–C 108 to 109°) and 1 Nb at 2.37 to 2.47 Å", "C4": "3 C (1 at 1.42, 1 at 1.43 and 1 at 1.47 Å) and 1 Nb at 2.37 Å", "C6": "2 O at 1.21 and 1.33 Å (125° apart) and 1 C at 1.47 Å", "C7": "3 H at 1.09 Å and 1 O at 1.44 Å", "O1": "1 C at 1.21 Å", "O2": "2 C at 1.33 and 1.44 Å (116° apart)", "Br": "1 Nb at 2.62 Å"}, "lowest_mixture_of_other_formulas": [{"formula": "C", "share_of_atoms": 0.336}, {"formula": "CH4", "space_group": "I-43m", "share_of_atoms": 0.321, "formation_energy_eV_per_atom": -0.258, "structure_is_from": "the Materials Project"}, {"formula": "(H3O)Br·2H2O", "space_group": "Cc", "share_of_atoms": 0.225, "formation_energy_eV_per_atom": -0.978, "structure_is_from": "the Materials Project"}, {"formula": "NbO2Br", "space_group": "Pnma", "share_of_atoms": 0.098, "formation_energy_eV_per_atom": -2.374, "structure_is_by_analogy": true}, {"formula": "NbOBr3", "space_group": "P-42_1m", "share_of_atoms": 0.02, "formation_energy_eV_per_atom": -1.568, "structure_is_from": "the Materials Project"}], "energy_above_that_mixture_meV_per_atom": 233}, "structure": {"cell": {"a": 19.421, "b": 7.219, "c": 14.242, "beta": 132.61}, "sites": [["Nb", "4e", 0, 0.0347, 0.25], ["H", "8f", 0.0163, 0.2387, 0.5992], ["H", "8f", 0.0769, 0.3623, 0.8242], ["H", "8f", 0.0984, 0.0904, 0.1432], ["H", "8f", 0.1296, 0.4132, 0.2068], ["H", "8f", 0.2005, 0.1789, 0.389], ["H", "8f", 0.1947, 0.3913, 0.7263], ["H", "8f", 0.2425, 0.382, 0.2595], ["C", "8f", 0.0635, 0.1671, 0.6897], ["C", "8f", 0.0931, 0.2311, 0.8064], ["C", "8f", 0.1071, 0.0062, 0.2133], ["C", "8f", 0.1523, 0.0938, 0.9008], ["C", "8f", 0.1609, 0.0534, 0.3421], ["C", "8f", 0.193, 0.1065, 0.0328], ["C", "8f", 0.1991, 0.4722, 0.2623], ["O", "8f", 0.1673, 0.217, 0.068], ["O", "8f", 0.2384, 0.4836, 0.3917], ["Br", "8f", 0.0624, 0.2978, 0.4181]], "relaxed_in": "r²SCAN+rVV10", "before_relaxation": {"source": "a measured one from the Crystallography Open Database", "space_group": "C2/c", "cell": {"a": 20.012, "b": 7.254, "c": 14.463, "beta": 133.24}, "sites": [["Nb", "4e", 0, 0.0344, 0.25], ["H", "8f", 0.0223, 0.2299, 0.6169], ["H", "8f", 0.078, 0.3416, 0.8238], ["H", "8f", 0.0974, 0.0729, 0.1557], ["H", "8f", 0.1392, 0.4189, 0.2065], ["H", "8f", 0.1909, 0.1626, 0.3825], ["H", "8f", 0.1912, 0.4003, 0.728], ["H", "8f", 0.2373, 0.4071, 0.2557], ["C", "8f", 0.0625, 0.168, 0.6941], ["C", "8f", 0.0927, 0.2296, 0.8101], ["C", "8f", 0.1041, 0.0042, 0.2159], ["C", "8f", 0.1496, 0.0909, 0.9024], ["C", "8f", 0.1571, 0.0547, 0.3436], ["C", "8f", 0.1913, 0.1028, 0.0355], ["C", "8f", 0.1982, 0.4772, 0.2587], ["O", "8f", 0.1651, 0.2076, 0.0696], ["O", "8f", 0.239, 0.4858, 0.3891], ["Br", "8f", 0.0607, 0.2942, 0.4166]]}}, "measured": ["Measured at 150 K: a = 20.012 Å, b = 7.254 Å, c = 14.463 Å and β = 133.24° (Inorganica Chimica Acta 402, 109, 2013; COD 1517126). The relaxed volume is 3.9% smaller. In the measured cell, the relaxed fractional coordinates put every atom but H within 0.10 Å of its measured place, and every H within 0.24 Å. A measured place of H is often rough, above all where it was found with X-rays, which hardly see H and put it too near the atom that it is bonded to."], "notes_on_the_results": {"notes": ["The strongest bonds, judged by their lengths, form separate NbH₁₄C₁₄O₄Br₂ groups, and the shortest contact between those is H–H at 2.26 Å. Between atoms other than H it is C–O at 3.01 Å.", "The formation energy is relative to bcc Nb, H₂ molecules, graphite, O₂ molecules and solid Br₂.", "The spins lie 7.1 Å or more apart and hardly couple, so they would be paramagnetic at all but the lowest temperatures.", "The band gap is indirect, from the zone-boundary point k = (0.5, 0.5, −0.5) to the zone-boundary point k = (1, 0, −0.5). The least direct gap lies at the zone-boundary point k = (1, 0, −0.5). Here k is in the reciprocal axes of the conventional cell."]}, "run_times": {"relaxation_and_ground_state": ["The learned potential PET-MAD, first guess at the structure, which DFT may not use (70 atoms): 41 s on 4 vCPUs (AMD EPYC).", "r²SCAN+rVV10 single point, 13 runs: from 8 s (70 atoms, 16 k-points, spin-polarised, light settings) to 53 s (140 atoms, 8 k-points, spin-polarised, light settings) on 16 vCPUs, summing to 4.3 min.", "r²SCAN+rVV10 relaxation, 3 runs (70 atoms, spin-polarised): from 25 s (60 k-points, 2 steps) to 51 s (18 k-points, 14 steps) on 16 vCPUs (AMD EPYC), summing to 2.0 min.", "r²SCAN+rVV10 single point with band energies, 2 runs (70 atoms, 60 k-points, spin-polarised): 69 s (bands at 39 k-points) and 4.8 min (bands at 60 k-points) on 16 vCPUs.", "Together these used 3.3 vCPU-hours."]}}